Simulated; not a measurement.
{"formula": "C12H26Cl2N2O2", "space_group": "P-1", "property": "refractive index and optical absorption", "method": {"name": "r²SCAN+rVV10 by independent particles, moved to HSE06's gap, without excitons, local fields, phonons or spin–orbit coupling", "program": "dft", "known_error": "In our tests on three crystals of molecules or rare-gas atoms the refractive index was 6 to 9% too high, partly because their relaxed cells are denser than the measured ones."}, "notes": ["The onsets rest on HSE06's gap, which is too narrow in such crystals, and leave out excitons, which lower a real edge and so take back much of that error, or reverse it. In our two tests, that gap lay 0.3 and 0.4 eV above the measured edge of absorption.", "Coordinates of k are in the reciprocal axes of the conventional cell.", "The remaining notes are on the crystal's structure and ground state.", "In a crystal of molecules, the gap in r²SCAN+rVV10 was typically 35 to 45% narrower than by G₀W₀ in our tests."], "values": {"refractive_index_at_long_wavelengths": 1.62, "electronic_permittivity": 2.63, "refractive_index_at_589_nm": 1.63, "refractive_index_at_589_nm_by_polarisation": {"at 19° from c": 1.63, "at 29° from a": 1.63, "at 9° from b": 1.65}, "birefringence_at_long_wavelengths": 0.018, "birefringence_at_589_nm": 0.019, "abbe_number": 66, "onset_of_direct_absorption_at_1_per_μm_eV": 7.13, "onset_above_band_gap_eV": 0.05, "onset_of_direct_absorption_at_10_per_μm_eV": 7.65, "direct_absorption_at_589_nm_per_μm": 0, "efficiency_of_an_ideal_solar_cell_0.5_μm_thick_by_direct_absorption_percent": 0.0}, "structure": {"cell": {"a": 5.702, "b": 7.066, "c": 9.888, "alpha": 104.45, "beta": 95.24, "gamma": 110.03}, "sites": [["C", "2i", 0.0167, 0.035, 0.4338], ["C", "2i", 0.1286, 0.8956, 0.8467], ["C", "2i", 0.1198, 0.7544, 0.7009], ["C", "2i", 0.1654, 0.7666, 0.946], ["C", "2i", 0.2954, 0.6224, 0.8693], ["C", "2i", 0.3268, 0.6707, 0.7276], ["H", "2i", 0.0194, 0.3307, 0.0385], ["H", "2i", -0.0225, 0.9, 0.3405], ["H", "2i", 0.0633, 0.3782, 0.3394], ["H", "2i", 0.0424, 0.0688, 0.1464], ["H", "2i", 0.1674, 0.7617, 0.4955], ["H", "2i", 0.1726, 0.4564, 0.8456], ["H", "2i", 0.2088, 0.1491, 0.4454], ["H", "2i", 0.291, 0.0457, 0.8709], ["H", "2i", 0.2754, 0.8677, 0.0511], ["H", "2i", 0.3475, 0.9865, 0.6225], ["H", "2i", 0.422, 0.4381, 0.6327], ["H", "2i", 0.4773, 0.6466, 0.9314], ["H", "2i", 0.5127, 0.7993, 0.741], ["O", "2i", 0.2966, 0.4975, 0.6096], ["N", "2i", 0.1662, 0.8646, 0.5902], ["Cl", "2i", 0.3596, 0.7269, 0.3004]], "relaxed_in": "r²SCAN+rVV10", "starting_structure": "a measured one from the Crystallography Open Database"}, "ground_state": {"method": "r²SCAN+rVV10", "program": "dft", "energy_above_hull_meV_per_atom": 115, "magnetic_order": "none"}, "notes_on_the_results": {"notes": ["Every transition is moved up by 1.10 eV, which makes the least direct gap 7.09 eV, as in HSE06. That is also its band gap, to within 0.02 eV.", "The transition across r²SCAN+rVV10's least direct gap, at the zone-boundary point k = (0.5, 0, −0.5), is weak: its Kane energy 2|p|²/m is 0.36 eV, as a mean over polarisations. The first transition at that point whose mean Kane energy is 1 eV or more lies 1.22 eV higher.", "Some polarisation reaches 1 per μm at 7.09 eV, and at 7.41 eV all of them do, a spread of 0.32 eV. The first polarisation lies at 62° from b and the last at 30° from a, 84° apart.", "Up to 14 eV, the mean ε₂, smoothed by 0.1 eV, has a peak of 3.8 at 12.6 eV."]}, "run_times": {"this_property": ["HSE06 single point with band energies (44 atoms, 18 k-points, bands at 8 k-points): 20 s on 16 vCPUs (AMD EPYC).", "r²SCAN+rVV10 single point with independent-particle optics (44 atoms, 60 k-points, 155 bands, k·p interpolation between the k-points): 41 s on 16 vCPUs (AMD EPYC).", "r²SCAN+rVV10 single point with independent-particle optics (44 atoms, 60 k-points, 1 k-point for the optics, 71 empty bands): 19 s on 16 vCPUs (AMD EPYC).", "Together these used 21 vCPU-minutes."]}}